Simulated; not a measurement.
{"formula": "InGaAs2", "space_group": "R3m", "property": "orbital make-up of the electronic states", "method": {"name": "r²SCAN+rVV10, with Löwdin's projections of the states", "program": "our DFT code", "known_error": "In our tests on 61 crystals, our DFT code and VASP agreed within 0.05 eV on a centre and 1 point on a share nine times in ten, but another choice of orbitals often changes a share by 10 to 60% of itself, and typically moves a centre by 0.1 eV, or by 0.3 for an early metal's d and 0.7 for a metal's p."}, "notes": ["Our DFT code projects the states on free atoms' orbitals, made orthogonal by Löwdin's method, and our own script averages over energy, so counts and shares are approximate.", "A shell's centre is the mean energy of the middle 80% of its filled states, over all its element's atoms, and its marks are the means around their 10% and 90% points. Its count includes its share of the bonds, so a formally empty shell has one too.", "Energies are from the valence-band top, and states are counted down to −17 eV. A shell may have gaps between its marks, so its centre is a mean and needn't be a level. Weight in a distant band can pull a mark far out, and the centre too.", "The shares of the highest filled and the lowest empty state are means over any states that are degenerate with them. Those within 0.3 eV can differ, since a flatter band nearby can outweigh that state.", "The rest of the states lies in shells that aren't named, such as most elements' outer s, or in no orbital, as between the atoms.", "These states are calculated without spin–orbit coupling, which would split In 5p."], "caution": "Some of these results are doubtful; see the notes after them.", "structure": {"cell": {"a": 4.147, "c": 20.384}, "sites": [["In", "3a", 0, 0, 0], ["Ga", "3a", 0, 0, 0.4995], ["As", "3a", 0, 0, 0.1291], ["As", "3a", 0, 0, 0.619]], "relaxed_in": "r²SCAN+rVV10", "starting_structure": "a calculated one from the Alexandria database"}, "values": {"filled_shells": {"In 5s": {"electrons_per_atom": 1.0, "centre_eV": -6.08, "lower_mark_eV": -11.4, "upper_mark_eV": -3.1}, "In 5p": {"electrons_per_atom": 1.7, "centre_eV": null, "lower_mark_eV": null, "upper_mark_eV": -1.2}, "Ga 4s": {"electrons_per_atom": 1.1, "centre_eV": -6.98, "lower_mark_eV": -11.8, "upper_mark_eV": -3.9}, "Ga 4p": {"electrons_per_atom": 1.8, "centre_eV": null, "lower_mark_eV": null, "upper_mark_eV": -1.6}, "As 4s": {"electrons_per_atom": 1.5, "centre_eV": -10.92, "lower_mark_eV": -12.7, "upper_mark_eV": -7.0}, "As 4p": {"electrons_per_atom": 3.7, "centre_eV": -2.91, "lower_mark_eV": -6.1, "upper_mark_eV": -1.0}}, "shares_within_0.3_eV_of_the_valence_band_top_percent": {"As 4p": 85, "In 5p": 9, "Ga 4p": 3, "the rest": 2}, "shares_within_0.3_eV_of_the_conduction_band_bottom_percent": {"Ga 4s": 35, "As 4s": 26, "As 4p": 21, "In 5s": 8, "Ga 4p": 7, "In 5p": 2, "the rest": 2}, "shares_of_the_highest_filled_state_percent": {"As 4p": 89, "In 5p": 7, "Ga 4p": 1, "the rest": 2}, "shares_of_the_lowest_empty_state_percent": {"Ga 4s": 38, "As 4s": 31, "As 4p": 12, "In 5s": 12, "Ga 4p": 6, "the rest": 1}}, "ground_state": {"method": "r²SCAN+rVV10", "program": "our DFT code", "energy_above_hull_meV_per_atom": 34, "magnetic_order": "none"}, "notes_on_the_results": {"notes": ["Part of In 5p lies far down, among the s bands, which pull its lower mark down to −11.2 eV, and can pull its centre too, which comes out at −4.29 eV, so neither is given as a value.", "Part of Ga 4p lies far down, among the s bands, which pull its lower mark down to −11.2 eV, and can pull its centre too, which comes out at −4.56 eV, so neither is given as a value.", "At the conduction-band bottom the band is so light that few k-points lie near it, so the shares within 0.3 eV of it may be off by 10 points.", "The remaining notes are on the crystal's structure and ground state.", "Another structure of this formula, one from Alexandria in space group I-42d, lies 25 meV per atom below the crystal.", "In r²SCAN+rVV10, a gap as narrow as this crystal's is often half the real one, or less."]}, "run_times": {"this_property": ["Our DFT code, r²SCAN+rVV10 single point with density of states (4 atoms, 8×8×8 k-mesh, 16×16×16 k-mesh for the density of states): 14 s on 16 vCPUs (AMD EPYC)."]}}